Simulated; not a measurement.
{"material": "amorphous Ge₃₈Sb₂₅Se₃₇", "family": "selector and phase-change alloys", "design": {"base": "Ge", "second": "Se", "second_percent": 37, "third": "Sb", "third_percent": 25, "fourth": null, "fourth_percent": 0}, "nominal_atomic_percent": {"Ge": 38.0, "Sb": 25.0, "Se": 37.0}, "method": "One cell of this glass, which learned potentials quenched from the melt and DFT then relaxed. One cell's values scatter about the glass's. The melts were cooled under a load, which was chosen to bring six trial glasses near their measured densities. So fast a quench leaves more disorder than a real glass has, and the composition may really crystallise or unmix. VASP then calculated the cells in r²SCAN+rVV10 at one k-point, without spin. A learned potential proposes how the ions follow a strain or a field, and directions in which it slides are pinned. That can leave one cell's modulus a fifth too high. The moduli are Voigt's averages, an upper bound. Neighbours are counted within 0.4 Å of the sum of their covalent radii but not across four-membered rings, and their means are over the atoms. The mean bond length averages each kind of bond's median. The formation energy is from the elements' crystals and molecules, with no correction. The electrons' responses are plain r²SCAN's. The spectrum is of independent electrons on a finer mesh, with the empty bands raised by HSE06's shift. Tauc's line is fitted where α is 100,000 to 400,000 per cm. The index is at 1550 nm, from that spectrum alone. The index leaves out the defects' absorption, below the Tauc gap or under 0.25 eV in r²SCAN. A nearly gapless cell's index can be a fifth from the others'.", "check_against_measurements": {"summary": "Against measurements on chalcogenide films and glasses, this method's mean error, and its root-mean-square error in a change, were: density 3% low and 4% (32 cases, and 1 with no value); Young's modulus 14% low and 20% (32 cases); index 7% high and 11% (18 cases); dielectric constant κ 4% high and 24% (8 cases, and 2 with no value); Tauc gap 22% low and 29% (27 cases). Over amorphous materials of all sorts, they were 1% high and 2% for 50 bond lengths, and 1% high and 13% for 53 coordination numbers. Between like materials the Tauc gap did no better than predicting no change. There were too few cases to judge dielectric constant κ. No formation energy or thermal conductivity was compared.", "properties": {"density": {"bar": "met", "least_change_taken_as_resolved": "10%"}, "Young's modulus": {"bar": "missed, with an error in a change of 20%, against a bar of 13% and 44% for predicting no change", "least_change_taken_as_resolved": "22%"}, "refractive index": {"bar": "missed, with an error in a change of 11%, against a bar of 3.5% and 22% for predicting no change", "least_change_taken_as_resolved": "13%"}, "mean bond length": {"bar": "missed, with an error in a change of 2.7% among films, against a bar of 2% and 22% for predicting no change", "least_change_taken_as_resolved": "4%"}, "mean coordination number": {"bar": "missed, with an error in a change of 13% (15% among films), against a bar of 10% and 69% for predicting no change", "least_change_taken_as_resolved": "17%"}}, "failed": {"Tauc gap, between like materials": "an error in a change of 29%, against a bar of 9% and 24% for predicting no change"}}, "atoms_in_the_cell": {"Ge": 39, "Sb": 26, "Se": 38}, "density_g_per_cm3": 5.258, "youngs_modulus_gpa": 31.191, "mean_coordination": 3.087, "mean_bond_length_angstrom": 2.588, "formation_energy_ev_per_atom": -0.022, "refractive_index": 4.722, "bulk_modulus_gpa": 26.114, "shear_modulus_gpa": 11.988, "hse06_gap_between_levels_at_gamma_ev": 0.655, "failures": ["It gave no response to a field. Its gap in r²SCAN is under 0.25 eV, which is too narrow for a finite field."], "structure_from_the_learned_potential": {"cubic_cell_side_angstrom": 14.174, "positions_angstrom": {"Ge": [[14.152, 11.878, 12.127], [2.372, 6.289, 11.64], [11.356, 13.556, 6.135], [0.189, 13.965, 7.17], [4.264, 14.11, 13.083], [5.652, 2.838, 0.729], [9.273, 1.007, 0.082], [4.633, 6.577, 6.724], [2.294, 13.007, 8.103], [1.698, 13.303, 1.103], [10.212, 8.534, 11.843], [4.939, 9.659, 8.935], [1.09, 6.565, 7.718], [10.62, 4.629, 7.037], [12.125, 12.546, 13.593], [4.577, 0.302, 6.369], [7.246, 11.123, 2.028], [9.394, 9.159, 8.407], [8.878, 3.011, 7.702], [9.798, 6.52, 10.367], [12.929, 5.317, 13.455], [11.51, 6.371, 8.586], [1.593, 8.928, 6.94], [4.088, 8.941, 6.694], [7.399, 6.626, 9.696], [9.809, 0.716, 7.586], [6.845, 5.912, 7.456], [12.679, 3.59, 6.285], [8.774, 9.41, 13.716], [8.757, 13.014, 1.348], [1.545, 10.592, 8.944], [6.553, 3.476, 6.972], [9.142, 2.693, 10.25], [1.766, 3.559, 13.819], [7.903, 1.089, 12.153], [11.879, 13.231, 10.195], [4.838, 9.673, 4.419], [13.451, 0.007, 4.864], [12.585, 2.259, 4.207]], "Sb": [[3.602, 8.319, 1.317], [12.059, 8.381, 1.399], [14.047, 3.517, 10.75], [2.124, 3.237, 6.176], [13.276, 2.584, 0.158], [4.668, 5.424, 4.28], [0.261, 3.449, 2.692], [8.668, 9.379, 3.408], [10.03, 2.383, 3.659], [6.335, 0.824, 2.368], [9.674, 5.78, 4.787], [10.804, 11.43, 4.505], [6.798, 6.297, 13.069], [1.681, 1.251, 3.904], [0.284, 5.362, 5.416], [0.076, 2.357, 8.003], [13.816, 6.282, 9.964], [7.964, 13.059, 8.503], [11.932, 8.691, 7.33], [4.421, 2.026, 4.282], [6.184, 9.959, 14.116], [5.939, 7.707, 2.931], [0.92, 8.865, 4.189], [10.454, 3.251, 1.03], [5.219, 11.876, 11.745], [13.458, 11.921, 3.367]], "Se": [[6.952, 0.052, 6.403], [1.121, 6.148, 13.816], [10.363, 11.241, 0.528], [7.1, 4.088, 4.624], [9.427, 7.844, 1.342], [6.297, 4.895, 10.952], [11.023, 0.291, 12.712], [4.781, 13.319, 1.127], [6.118, 11.695, 4.076], [3.578, 3.708, 1.384], [3.627, 0.889, 8.499], [9.635, 13.595, 3.527], [12.366, 8.521, 12.967], [12.648, 12.39, 7.851], [6.68, 8.823, 10.417], [2.446, 3.693, 11.349], [1.631, 11.299, 13.711], [0.012, 13.91, 10.902], [11.282, 1.417, 9.446], [7.622, 12.829, 12.096], [13.139, 13.624, 1.355], [10.148, 4.457, 11.604], [2.802, 10.461, 3.321], [5.151, 12.037, 9.046], [2.039, 0.747, 13.37], [13.839, 10.209, 10.442], [3.06, 9.393, 10.377], [5.564, 1.968, 12.577], [3.185, 5.535, 8.321], [8.537, 10.992, 7.038], [2.241, 6.824, 3.159], [4.267, 6.528, 13.469], [12.428, 5.865, 1.693], [8.056, 7.417, 6.068], [11.642, 7.751, 4.936], [7.342, 4.505, 0.727], [10.256, 10.395, 10.403], [3.313, 12.461, 5.987]]}}, "structure_relaxed_by_dft": {"cubic_cell_side_angstrom": 14.165, "positions_angstrom": {"Ge": [[0.007, 11.881, 12.089], [2.451, 6.109, 11.445], [11.258, 13.536, 6.084], [0.149, 13.755, 7.153], [4.326, 14.071, 13.883], [5.679, 3.108, 0.954], [9.239, 1.02, 0.04], [4.807, 6.642, 6.808], [2.255, 12.802, 8.032], [1.479, 13.047, 1.3], [10.351, 8.514, 11.865], [5.03, 9.704, 8.918], [1.199, 6.528, 7.733], [10.557, 4.543, 7.062], [12.1, 12.617, 13.458], [4.595, 0.238, 6.483], [6.969, 11.196, 1.71], [9.484, 9.11, 8.182], [8.839, 2.83, 7.712], [9.952, 6.471, 10.479], [12.897, 5.362, 13.553], [11.541, 6.236, 8.62], [1.689, 8.923, 6.99], [4.18, 8.98, 6.681], [8.068, 7.33, 9.156], [9.804, 0.539, 7.751], [7.099, 6.042, 7.336], [12.646, 3.51, 6.347], [8.675, 9.549, 13.422], [8.732, 12.915, 1.132], [1.617, 10.49, 8.971], [6.669, 3.614, 6.719], [8.254, 3.054, 10.285], [1.865, 3.639, 13.818], [7.646, 1.2, 12.25], [12.115, 13.211, 10.128], [4.895, 9.675, 4.382], [13.423, 14.154, 4.868], [12.649, 2.275, 4.204]], "Sb": [[3.37, 8.621, 1.332], [11.92, 8.449, 1.328], [14.133, 3.346, 10.73], [2.041, 3.078, 6.37], [13.256, 2.667, 0.3], [4.574, 5.551, 4.344], [0.401, 3.443, 2.772], [8.361, 9.286, 3.01], [10.09, 2.601, 3.688], [6.637, 1.402, 2.803], [9.803, 5.541, 4.651], [10.559, 11.442, 4.442], [6.724, 6.064, 12.382], [1.771, 1.238, 4.0], [0.316, 5.262, 5.482], [14.053, 2.129, 8.053], [13.859, 6.17, 9.949], [7.898, 12.764, 8.692], [12.026, 8.627, 7.487], [4.436, 2.261, 4.623], [5.563, 9.916, 13.995], [5.8, 7.711, 2.777], [0.694, 9.021, 4.437], [10.441, 3.281, 0.983], [4.793, 12.092, 12.13], [13.311, 11.863, 3.41]], "Se": [[6.957, 0.047, 6.689], [1.13, 6.106, 13.678], [10.382, 11.237, 0.342], [7.308, 4.324, 4.408], [9.347, 7.776, 0.949], [6.223, 4.387, 10.424], [10.835, 0.239, 12.511], [5.0, 13.669, 1.965], [6.468, 11.484, 4.138], [3.614, 4.022, 1.537], [3.452, 0.7, 8.577], [9.627, 13.559, 3.269], [12.545, 8.589, 12.957], [12.54, 12.215, 7.748], [6.548, 8.622, 10.473], [2.537, 3.5, 11.222], [1.468, 11.146, 13.788], [0.337, 13.872, 10.812], [11.455, 1.289, 9.359], [7.322, 12.943, 12.148], [13.085, 13.644, 1.301], [9.946, 4.297, 11.53], [2.951, 10.521, 3.172], [5.176, 12.02, 9.07], [2.077, 0.654, 13.816], [13.842, 10.212, 10.361], [3.135, 9.309, 10.358], [5.363, 1.928, 12.948], [3.331, 5.623, 8.412], [8.277, 10.796, 7.008], [2.225, 6.903, 3.678], [4.304, 6.445, 13.109], [12.577, 6.027, 1.78], [8.116, 7.537, 5.714], [12.299, 7.796, 5.035], [7.359, 4.669, 0.395], [10.276, 10.272, 10.199], [3.313, 12.454, 5.877]]}}, "run_times": ["melt and quench on a learned NEP in LAMMPS, and an anneal on PET-MAD-S 1.6, 6 runs (97 to 103 atoms): 874 to 1,214 s each on 4 vCPUs (AMD EPYC).", "r²SCAN+rVV10 relaxation in VASP, 6 runs (97 to 103 atoms): 571 to 1,539 s each on 16 vCPUs (AMD EPYC, Intel Xeon).", "r²SCAN response to a field in VASP (97 atoms): 1,852 s on 16 vCPUs (AMD EPYC).", "r²SCAN+rVV10 force constants in VASP (97 atoms): 442 s on 16 vCPUs (AMD EPYC).", "r²SCAN+rVV10 elastic constants in VASP, 6 runs (97 to 103 atoms): 637 to 1,328 s each on 16 vCPUs (AMD EPYC, Intel Xeon).", "HSE06 levels in VASP, 4 runs (97 to 103 atoms): 144 to 189 s each on 16 vCPUs (AMD EPYC).", "r²SCAN optical spectrum in VASP, 4 runs (97 to 103 atoms): 322 to 440 s each on 16 vCPUs (AMD EPYC, Intel Xeon).", "r²SCAN response to a field in VASP, with no result, 3 runs: 80 to 9,839 s each on 16 vCPUs (AMD EPYC)."]}